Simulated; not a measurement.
{"formula": "Mg8RuIr2", "space_group": "Immm", "property": "Mössbauer parameters", "of": {"nucleus": "99Ru"}, "method": {"name": "r²SCAN", "program": "dft", "known_error": "In our tests its isomer shifts missed 11 measured ones by 0.06 mm/s on average, of a range of 1.9."}, "notes": ["The parameters are for atoms at rest. Velocities are for the γ ray of 89.4 keV. The coupling is eQVzz, for the excited level's tabulated quadrupole moment Q of +231 mb (Stone, IAEA, INDC(NDS)-0833, 2021).", "The isomer shift is against Ru metal, from the density at the nucleus by a straight line that is fitted to the measured shifts of 11 sites. Four of those are complex ions, which we calculated in salts of our own choice. We haven't compared this nucleus's calculated couplings with measured ones.", "Spin–orbit coupling is left out, which can move the gradients at and beside Ir. In our tests it moved some heavy elements' by next to nothing, and Bi's in Bi₂Se₃ by over half."], "structure": {"cell": {"a": 4.32, "b": 7.241, "c": 12.265}, "sites": [["Mg", "4g", 0, 0.3119, 0], ["Mg", "4i", 0, 0, 0.144], ["Mg", "8l", 0, 0.2152, 0.3443], ["Ru", "2b", 0, 0.5, 0.5], ["Ir", "4j", 0.5, 0, 0.2997]], "relaxed_in": "r²SCAN", "starting_structure": "a calculated one from the Alexandria database"}, "values": {"sites": {"Ru": {"isomer_shift_mm_per_s": -0.48, "quadrupole_coupling_mm_per_s": -0.28, "Vzz_1e21_V_per_m2": -3.67, "asymmetry": 0.79, "Vzz_axis": "along b"}}}, "ground_state": {"method": "r²SCAN", "program": "dft", "energy_above_hull_meV_per_atom": 71, "magnetic_order": "none"}, "notes_on_the_results": {"notes": ["By Löwdin's projections, Ru's d orbitals hold 8.27 electrons, and dxy + dx²−y² − (dxz + dyz)/2 − dz² is −0.07, with z along the axis of Vzz. These counts move charge from anions to cations, so they compare only between sites with like neighbours, and to about 0.03 electron. A positive imbalance makes Vzz more positive, but uneven p orbitals, which aren't counted, often outweigh it."]}, "run_times": {"this_property": ["r²SCAN single point with electric field gradients (11 atoms, 1,080 k-points): 15 s on 16 vCPUs (AMD EPYC).", "r²SCAN single point with electric field gradients (11 atoms, 480 k-points): 23 s on 4 vCPUs (AMD EPYC).", "r²SCAN single point (11 atoms, 480 k-points): 30 s on 4 vCPUs (AMD EPYC).", "Together these used 7.5 vCPU-minutes."]}}